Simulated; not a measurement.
{"formula": "NbMoRhPt", "space_group": "Pmmm", "property": "Bader charges", "method": {"name": "r²SCAN, with Bader's analysis of the density", "program": "our DFT code", "known_error": "In our tests on over 100 crystals, our DFT code's and VASP's mean charges of an element differed by 0.01 e in the median, and by about 0.3 e at most, in perchlorates, where our DFT code's match a calculation with all the electrons."}, "notes": ["A Bader charge is not an oxidation state: in a salt it's usually smaller, and in an alloy it also counts how the atoms share the space.", "Our own script averages the atoms' charges, and gives any maximum of the density on a bond between two like atoms of a non-metal or metalloid to those atoms.", "Electrons between the atoms, as in an electride, count as an atom's unless the density has a maximum there.", "The values leave out spin–orbit coupling."], "structure": {"cell": {"a": 3.906, "b": 3.919, "c": 3.999}, "sites": [["Nb", "1a", 0, 0, 0], ["Mo", "1f", 0.5, 0.5, 0], ["Rh", "1d", 0.5, 0, 0.5], ["Pt", "1g", 0, 0.5, 0.5]], "relaxed_in": "r²SCAN", "starting_structure": "a calculated one from the Alexandria database"}, "values": {"mean_charges_e": {"Nb": 1.27, "Mo": 0.57, "Rh": -0.65, "Pt": -1.19}, "mean_basin_volumes_Å3": {"Nb": 12.5, "Mo": 14.1, "Rh": 16.0, "Pt": 18.6}}, "ground_state": {"method": "r²SCAN", "program": "our DFT code", "energy_above_hull_meV_per_atom": 35, "magnetic_order": "none"}, "run_times": {"this_property": ["Our DFT code, r²SCAN single point with Bader charges (4 atoms, 3,456 k-points): 35 s on 4 vCPUs (AMD EPYC)."]}}